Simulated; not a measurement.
{"material": "amorphous Sc₀.₆Ge₀.₄O₁.₇ on 4H-SiC", "family": "amorphous insulators on GaN and silicon carbide", "design": {"channel": "4H-SiC", "host": "Sc", "guest": "Ge", "share": 0.4, "nitrogen": 0}, "what": "one cell of amorphous Sc₀.₆Ge₀.₄O₁.₇", "formula": "Sc24Ge16O68", "method": "Quenched from the melt with the learned potential PET-MAD, which also gave the vibrations, and relaxed with its cell in r²SCAN (our DFT code). The gap with vibrations is from one snapshot, so its difference from the gap at rest is noisy. A gap is at Γ. It passes over one filled level for every 20 anions, and up to as many empty ones that are spread over fewer than ten atoms. The optical permittivity is from r²SCAN in VASP.", "check_against_measurements": {"summary": "Barriers for holes were compared with 18 photoemission values from three groups, mostly of simple oxides on GaN. A change of insulator within one group's values was 0.63 eV off, against 1.03 eV for predicting no change, but among the metal oxides alone it was hardly better than predicting no change. Barriers for electrons failed the same check (1.6 eV off, no better than no change), and oxynitrides, the interface's own dipole and the other properties are unchecked.", "properties": {"barrier for holes": {"bar": "missed, with an error in a change of 0.63 eV, where 0.5 was allowed and predicting no change gives 1.03", "least_change_taken_as_resolved": "0.65 eV"}}, "failed": {"barrier for electrons": "an error in a change of 1.63 eV, against a bar of 0.50 and 1.60 for predicting no change"}}, "known_limit": "Against 12 measured cases on GaN and SiC, ten of this method's conduction edges were within about 0.8 eV, as often high as low. MgO's was about 3 eV too low, and that of an oxide of Al and Ti 1.5 eV too high. So a change in the barrier for electrons between insulators was no better than predicting none.", "caveats": ["By our own rule, a cell is partly crystallised if its cations' strongest Bragg peak is over half a perfect crystal's. Glassy ones have 0.15 to 0.4 of it, and some lie between.", "The hybrid's gaps of these glasses can miss those of real films by about 2 eV either way. Silica's is 9.9 eV against a measured 8.9 (Afanas'ev and Stesmans, 2000), and MgO's barriers on GaN are 2.3 eV for holes and 0.1 for electrons, against a measured 1.2 and 2.8 (Supardan and colleagues, 2019)."], "quench_ps": 14.4, "partly_crystallised": false, "density_g_cm3": 3.931, "optical_permittivity_zz": 3.577, "gap_ev": {"r2scan": 4.111, "hse06": 5.222, "dielectric_dependent_pbe0": 6.269, "dielectric_dependent_pbe0_with_vibrations": 5.932}, "cations": {"Ge": {"anions_around": 4.312, "median_bond_angstrom": 1.776}, "Sc": {"anions_around": 5.875, "median_bond_angstrom": 2.114}}, "largest_force_left_ev_angstrom": 0.024, "structure_from_learned_potential": {"lattice_angstrom": [[11.2, 0.0, 0.0], [0.0, 11.2, 0.0], [0.0, 0.0, 11.2]], "sites_fractional": [["O", 0.088, 0.2492, 0.7486], ["Ge", 0.9758, 0.9034, 0.0691], ["O", 0.049, 0.5758, 0.2926], ["O", 0.6983, 0.9817, 0.7248], ["Sc", 0.6381, 0.0893, 0.3935], ["Ge", 0.6205, 0.6369, 0.2852], ["O", 0.554, 0.6094, 0.9997], ["O", 0.4602, 0.1156, 0.3721], ["Ge", 0.7929, 0.2787, 0.5931], ["O", 0.4448, 0.3443, 0.3725], ["O", 0.8501, 0.4107, 0.2977], ["Sc", 0.4446, 0.5178, 0.436], ["Sc", 0.7787, 0.1395, 0.1426], ["O", 0.4622, 0.6224, 0.2771], ["O", 0.2574, 0.5012, 0.3974], ["O", 0.8999, 0.016, 0.8128], ["Sc", 0.5178, 0.7103, 0.8482], ["Sc", 0.7438, 0.5246, 0.7288], ["O", 0.182, 0.7406, 0.6085], ["O", 0.6549, 0.8068, 0.9113], ["O", 0.4594, 0.3504, 0.0676], ["O", 0.0551, 0.3652, 0.1772], ["O", 0.3854, 0.1322, 0.0715], ["O", 0.0614, 0.7886, 0.8307], ["O", 0.8506, 0.0013, 0.0517], ["Ge", 0.1057, 0.8563, 0.7007], ["Sc", 0.8546, 0.991, 0.6317], ["O", 0.2319, 0.4777, 0.6445], ["O", 0.8418, 0.2941, 0.0688], ["O", 0.6324, 0.5346, 0.4095], ["O", 0.4755, 0.0042, 0.8347], ["O", 0.8692, 0.7239, 0.389], ["O", 0.6648, 0.4029, 0.9385], ["Sc", 0.9396, 0.6946, 0.2133], ["Sc", 0.9715, 0.4481, 0.4245], ["Sc", 0.1567, 0.4036, 0.8064], ["O", 0.043, 0.5503, 0.7566], ["O", 0.9421, 0.896, 0.2434], ["O", 0.9002, 0.5569, 0.0939], ["O", 0.9255, 0.1408, 0.2581], ["Sc", 0.7549, 0.8665, 0.3287], ["O", 0.2791, 0.1954, 0.5183], ["Ge", 0.1299, 0.5924, 0.6355], ["Sc", 0.0566, 0.0943, 0.8427], ["O", 0.7375, 0.708, 0.197], ["O", 0.9628, 0.8367, 0.6051], ["O", 0.2515, 0.0952, 0.8822], ["O", 0.369, 0.9222, 0.2611], ["Sc", 0.99, 0.6448, 0.913], ["Ge", 0.1598, 0.4185, 0.0748], ["O", 0.5034, 0.8241, 0.6837], ["Sc", 0.418, 0.7856, 0.3634], ["Sc", 0.6771, 0.3759, 0.3365], ["Ge", 0.5667, 0.4605, 0.0488], ["O", 0.6925, 0.0074, 0.2479], ["O", 0.2606, 0.5086, 0.151], ["Sc", 0.752, 0.97, 0.9031], ["Sc", 0.3854, 0.2467, 0.9264], ["O", 0.1605, 0.0037, 0.2268], ["Ge", 0.3553, 0.7802, 0.6236], ["O", 0.3323, 0.8568, 0.9857], ["O", 0.4011, 0.6716, 0.5162], ["Sc", 0.2438, 0.3204, 0.3895], ["Sc", 0.2952, 0.0282, 0.3867], ["O", 0.1005, 0.499, 0.9571], ["O", 0.7825, 0.6602, 0.6255], ["O", 0.3408, 0.892, 0.502], ["Sc", 0.2126, 0.1312, 0.0967], ["Ge", 0.5464, 0.9767, 0.6959], ["O", 0.643, 0.4865, 0.1846], ["O", 0.7601, 0.9711, 0.4762], ["Ge", 0.6569, 0.2626, 0.8671], ["O", 0.7464, 0.315, 0.7415], ["O", 0.3416, 0.4122, 0.8331], ["O", 0.5641, 0.5561, 0.7569], ["Sc", 0.4517, 0.2219, 0.2179], ["Ge", 0.2052, 0.5853, 0.2781], ["Sc", 0.7364, 0.6788, 0.0087], ["Ge", 0.9032, 0.408, 0.1465], ["Ge", 0.3292, 0.9591, 0.8707], ["Ge", 0.0196, 0.0293, 0.3019], ["O", 0.8198, 0.5969, 0.8679], ["O", 0.8862, 0.7807, 0.0125], ["O", 0.0805, 0.7776, 0.1083], ["O", 0.2043, 0.2918, 0.9925], ["Ge", 0.8976, 0.7074, 0.5393], ["O", 0.09, 0.0129, 0.6819], ["O", 0.6378, 0.229, 0.2455], ["Sc", 0.0946, 0.1745, 0.5742], ["O", 0.0169, 0.5974, 0.5253], ["O", 0.251, 0.731, 0.2816], ["O", 0.601, 0.7815, 0.3642], ["O", 0.6725, 0.2544, 0.4909], ["Ge", 0.4102, 0.5013, 0.7201], ["O", 0.5161, 0.2443, 0.8065], ["O", 0.5256, 0.0772, 0.583], ["O", 0.8975, 0.1643, 0.5884], ["O", 0.263, 0.2179, 0.2508], ["Sc", 0.4577, 0.2359, 0.5318], ["O", 0.2748, 0.8835, 0.7382], ["O", 0.0914, 0.0434, 0.4399], ["Sc", 0.247, 0.853, 0.1467], ["O", 0.077, 0.3176, 0.4614], ["O", 0.6934, 0.139, 0.9536], ["O", 0.3604, 0.655, 0.7494], ["O", 0.4536, 0.4154, 0.5954], ["O", 0.0829, 0.008, 0.0102], ["O", 0.8447, 0.4207, 0.5585]]}, "structure_after_r2scan": {"lattice_angstrom": [[11.096, -0.287, 0.143], [-0.287, 11.286, 0.168], [0.143, 0.168, 11.242]], "sites_fractional": [["O", 0.0879, 0.2395, 0.7504], ["Ge", 0.9749, 0.9094, 0.0737], ["O", 0.0541, 0.5795, 0.2885], ["O", 0.7065, 0.9927, 0.7151], ["Sc", 0.6362, 0.0915, 0.39], ["Ge", 0.6219, 0.6409, 0.2851], ["O", 0.5561, 0.6034, 0.9894], ["O", 0.4585, 0.1244, 0.375], ["Ge", 0.7863, 0.2791, 0.5926], ["O", 0.4543, 0.3479, 0.3755], ["O", 0.8476, 0.4054, 0.2981], ["Sc", 0.4482, 0.5198, 0.4384], ["Sc", 0.783, 0.1399, 0.1293], ["O", 0.4634, 0.6224, 0.2761], ["O", 0.2617, 0.507, 0.3892], ["O", 0.9115, 0.0056, 0.8038], ["Sc", 0.5376, 0.7016, 0.8325], ["Sc", 0.7545, 0.5142, 0.7378], ["O", 0.1842, 0.7315, 0.6166], ["O", 0.6674, 0.8049, 0.9045], ["O", 0.4543, 0.3445, 0.0652], ["O", 0.0589, 0.373, 0.1752], ["O", 0.3408, 0.1309, 0.0866], ["O", 0.0649, 0.7887, 0.8346], ["O", 0.8482, 0.9978, 0.0445], ["Ge", 0.1111, 0.8512, 0.6991], ["Sc", 0.867, 0.9904, 0.6161], ["O", 0.2154, 0.4728, 0.6431], ["O", 0.8472, 0.3002, 0.0662], ["O", 0.6362, 0.5353, 0.4041], ["O", 0.4916, 0.9836, 0.8363], ["O", 0.8691, 0.7281, 0.391], ["O", 0.6655, 0.3972, 0.9357], ["Sc", 0.9445, 0.6988, 0.2147], ["Sc", 0.9731, 0.4468, 0.4202], ["Sc", 0.1471, 0.3988, 0.8052], ["O", 0.0212, 0.5423, 0.7551], ["O", 0.9322, 0.9041, 0.2449], ["O", 0.908, 0.5602, 0.0955], ["O", 0.969, 0.1432, 0.2199], ["Sc", 0.7572, 0.8704, 0.3331], ["O", 0.2727, 0.1864, 0.515], ["Ge", 0.1175, 0.5855, 0.6352], ["Sc", 0.0717, 0.0815, 0.8415], ["O", 0.7417, 0.7117, 0.1968], ["O", 0.9666, 0.8283, 0.6085], ["O", 0.2659, 0.0895, 0.8563], ["O", 0.3815, 0.9324, 0.2707], ["Sc", 0.989, 0.6412, 0.9134], ["Ge", 0.1658, 0.4299, 0.068], ["O", 0.5145, 0.8192, 0.6743], ["Sc", 0.4173, 0.7837, 0.3611], ["Sc", 0.6627, 0.375, 0.3271], ["Ge", 0.5674, 0.4563, 0.0433], ["O", 0.7045, 0.0157, 0.2506], ["O", 0.2672, 0.5235, 0.1389], ["Sc", 0.7563, 0.973, 0.8918], ["Sc", 0.3624, 0.2366, 0.9328], ["O", 0.1655, 0.0146, 0.2679], ["Ge", 0.3603, 0.7697, 0.6274], ["O", 0.3246, 0.866, 0.9925], ["O", 0.4038, 0.6681, 0.5171], ["Sc", 0.2475, 0.329, 0.4003], ["Sc", 0.3079, 0.0208, 0.403], ["O", 0.1082, 0.5068, 0.9494], ["O", 0.7799, 0.6511, 0.6282], ["O", 0.3438, 0.8812, 0.5048], ["Sc", 0.1605, 0.163, 0.1356], ["Ge", 0.5539, 0.9729, 0.6912], ["O", 0.6421, 0.4872, 0.1763], ["O", 0.7543, 0.974, 0.475], ["Ge", 0.6479, 0.2578, 0.8694], ["O", 0.7349, 0.3134, 0.7386], ["O", 0.333, 0.4037, 0.8314], ["O", 0.5706, 0.5431, 0.753], ["Sc", 0.4386, 0.2207, 0.2121], ["Ge", 0.2127, 0.5914, 0.2687], ["Sc", 0.7375, 0.6827, 0.0119], ["Ge", 0.906, 0.4116, 0.1482], ["Ge", 0.3364, 0.9545, 0.8663], ["Ge", 0.0105, 0.0278, 0.3133], ["O", 0.8152, 0.5993, 0.8754], ["O", 0.898, 0.7771, 0.0203], ["O", 0.0842, 0.8006, 0.1285], ["O", 0.1893, 0.295, 0.9935], ["Ge", 0.8979, 0.7032, 0.5392], ["O", 0.1065, 0.0072, 0.6766], ["O", 0.6346, 0.2275, 0.2365], ["Sc", 0.0874, 0.1749, 0.5778], ["O", 0.015, 0.5979, 0.519], ["O", 0.2599, 0.7381, 0.271], ["O", 0.601, 0.7811, 0.3626], ["O", 0.6697, 0.254, 0.4874], ["Ge", 0.4151, 0.4933, 0.7233], ["O", 0.5043, 0.2332, 0.8199], ["O", 0.5171, 0.0733, 0.5824], ["O", 0.8901, 0.1713, 0.5981], ["O", 0.2582, 0.2514, 0.2535], ["Sc", 0.457, 0.2336, 0.5323], ["O", 0.2847, 0.8724, 0.7391], ["O", 0.0195, 0.0373, 0.4651], ["Sc", 0.2522, 0.8854, 0.153], ["O", 0.0752, 0.3167, 0.4615], ["O", 0.6988, 0.1384, 0.9515], ["O", 0.3699, 0.6444, 0.7501], ["O", 0.4419, 0.4102, 0.5955], ["O", 0.0881, 0.0208, 0.0234], ["O", 0.8482, 0.4202, 0.5581]]}, "run_times": ["r²SCAN and HSE06 on the channel's crystal in our DFT code (8 atoms): 8 s on 16 vCPUs (Intel Xeon).", "melt, quench and vibrations of the glass with PET-MAD, 6 runs (108 atoms): 960 to 2,098 s each on 4 vCPUs (AMD EPYC, Intel Xeon).", "r²SCAN relaxation of the glass in our DFT code, 6 runs (108 atoms): 182 to 1,294 s each on 16 vCPUs (Intel Xeon).", "levels of the glass in our DFT code, once with HSE06 and twice with dielectric-dependent PBE0, 6 runs (108 atoms): 480 to 925 s each on 16 vCPUs (Intel Xeon).", "melt and quench of the insulator on the channel with PET-MAD, 10 runs (288 atoms): 1,098 to 3,209 s each on 16 vCPUs (AMD EPYC).", "r²SCAN relaxation of the stack in our DFT code, 10 runs (384 atoms): 217 to 687 s each on 16 vCPUs (Intel Xeon)."]}